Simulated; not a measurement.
{"formula": "CrCoRuAl", "space_group": "F-43m", "property": "a calculation that gave no result", "of": {"calculation": "a fit to the energies of spin orders", "settings": {"transition": "Néel"}}, "method": {"name": "a fit to the energies of spin orders, for the crystal as relaxed in r²SCAN", "program": "The DFT code for the ground state"}, "notes": ["The remaining notes are on the crystal's structure and ground state.", "r²SCAN puts the magnetic metals Cr, Fe and Co too low in energy beside many of their compounds, so one that has been made can seem unstable, most of all where that element is among its competing phases.", "r²SCAN can choose the wrong magnetic order, or give one to a crystal that really has none."], "caution": "Some of these results are doubtful; see the notes after them.", "structure": {"cell": {"a": 5.839}, "sites": [["Cr", "4a", 0, 0, 0], ["Co", "4c", 0.25, 0.25, 0.25], ["Ru", "4d", 0.75, 0.75, 0.75], ["Al", "4b", 0.5, 0.5, 0.5]], "relaxed_in": "r²SCAN", "starting_structure": "a calculated one from the Open Quantum Materials Database"}, "ground_state": {"method": "r²SCAN", "program": "dft", "energy_above_hull_meV_per_atom": 63, "magnetic_order": "antiferromagnetic"}, "notes_on_the_results": {"notes": ["Those differ slightly, which adds to the error of any difference between the runs, and can by itself fail a check.", "The calculation in r²SCAN gave no ordering temperature. The couplings were to be fitted to the energies of collinear orders. 14 runs were made, in cells of up to 16 atoms, of which 8 are left out, for moments that changed their sizes or directions. The k-meshes have 96 to 343 points. The order's distortion, which is averaged out of the structure, is left out of these runs too. It lowers the calculated order, so the model can understate that order's stability and its ordering temperature. That leaves too few to fix the couplings, so there are no values. Spins that turn over or change size with their order don't follow a Heisenberg model.", "The remaining notes are on the crystal's structure and ground state.", "In its magnetic order, a distortion shifts atoms by up to 0.02 Å, which is averaged out in the structure that is given.", "Calculated moments can open a gap as narrow as this crystal's in one that is really a metal, as r²SCAN's do in TaSe₂, though a real gap may also be wider."]}, "run_times": {"this_calculation": ["r²SCAN single point, 12 runs (spin-polarised): from 6 s (4 atoms, 7×7×7 k-mesh) to 44 s (16 atoms, 96 k-points) on 4 vCPUs (AMD EPYC), summing to 4.0 min.", "r²SCAN single point, 2 runs (8 atoms, 196 k-points, spin-polarised): 48 to 81 s each on 4 vCPUs (AMD EPYC).", "Together these used 25 vCPU-minutes."]}}